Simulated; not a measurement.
{"formula": "ScPt2ZnGa2", "space_group": "P-3m1", "property": "electric field gradients and quadrupole couplings", "method": {"name": "r²SCAN", "program": "dft", "known_error": "These runs use's own PAW data, which differ from the ground state's."}, "notes": ["The gradients are for atoms at rest. Vzz is the tensor's principal value of largest size. A coupling is the size of eQVzz/h, for the isotope's tabulated quadrupole moment Q (Stone, IAEA, INDC(NDS)-0833, 2021).", "Spin–orbit coupling is left out, which can move the gradients at and beside Pt. In our tests it moved some heavy elements' by next to nothing, and Bi's in Bi₂Se₃ by over half.", "We haven't compared a gradient at Pt with measurement, so the known error doesn't cover it."], "caution": "Some of these results are doubtful; see the notes after them.", "structure": {"cell": {"a": 4.332, "c": 5.937}, "sites": [["Sc", "1a", 0, 0, 0], ["Pt", "2d", "1/3", "2/3", 0.2668], ["Zn", "1b", 0, 0, 0.5], ["Ga", "2d", "1/3", "2/3", 0.7284]], "relaxed_in": "r²SCAN", "starting_structure": "a calculated one from the Alexandria database"}, "values": {"sites": {"Sc": {"Vzz_1e21_V_per_m2": -1.31, "asymmetry": 0.0, "isotope": "45Sc", "quadrupole_coupling_size_MHz": 6.95, "highest_NQR_line_MHz": 1.49}, "Pt": {"Vzz_1e21_V_per_m2": 22.3, "asymmetry": 0.0, "Vzz_axis": "along c (towards a neighbouring Ga)"}, "Zn": {"Vzz_1e21_V_per_m2": -1.17, "asymmetry": 0.0, "isotope": "67Zn", "quadrupole_coupling_size_MHz": 3.45, "highest_NQR_line_MHz": 1.03}, "Ga": {"Vzz_1e21_V_per_m2": 11.1, "asymmetry": 0.0, "isotope": "69Ga", "quadrupole_coupling_size_MHz": 46.1, "highest_NQR_line_MHz": 23.0}}}, "ground_state": {"method": "r²SCAN", "program": "dft", "energy_above_hull_meV_per_atom": 75, "magnetic_order": "none"}, "notes_on_the_results": {"notes": ["By Löwdin's projections in the DFT code, Pt's d orbitals hold 9.06 electrons, and dxy + dx²−y² − (dxz + dyz)/2 − dz² is −0.06, with z along the axis of Vzz. These counts move charge from anions to cations, so they compare only between sites with like neighbours, and to about 0.03 electron. A positive imbalance makes Vzz more positive, but uneven p orbitals, which aren't counted, often outweigh it.", "The gradient at Pt is what is left of large parts that cancel.", "At Sc, Zn and Ga, a coarser mesh of k-points may change the gradient by up to a quarter, or by 0.04 × 10²¹ V/m² where it is small."]}, "run_times": {"this_property": ["r²SCAN single point with electric field gradients (6 atoms, 4,500 k-points): 50 s on 4 vCPUs (Intel Xeon).", "r²SCAN single point with electric field gradients on a coarser k-mesh as a check (6 atoms, 2,304 k-points): 44 s on 4 vCPUs (Intel Xeon).", "r²SCAN single point (6 atoms, 972 k-points): 16 s on 4 vCPUs (AMD EPYC).", "Together these used 7.3 vCPU-minutes."]}}